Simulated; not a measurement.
{"formula": "YMn3Al4O12", "space_group": "Im-3", "property": "relaxed structure and formation energy", "method": {"name": "r²SCAN+U (U = 1.7 eV on Mn)", "program": "dft", "known_error": "On oxides and halides with a U in our tests, it missed measured formation enthalpies by 0.03 eV per atom and volumes by 1% on average. Its competing phases and elements may have used any of our builds. Put on one zero, their energies agreed within 0.13 meV per atom in nine of ten, but about one magnetic run in fifty ended in another state."}, "notes": ["A learned potential took the relaxation's first steps, and DFT finished it. No distortion of lower symmetry was looked for, except any that an order of spins or orbitals brings, so the crystal may be unstable against one.", "The hull is built from a list of measured and predicted phases of these elements, in the same method. Most of those were relaxed by a learned potential and then loosely by DFT, which in a few left the potential's cell as it was.", "The energies of the metals with a U, and of O₂, F₂ and Cl₂, each have a shift that is fitted to measured formation enthalpies.", "The formation energy is relative to hcp Y (ferromagnetic in r²SCAN, unlike the real metal; the moments lower that metal by about 40 meV per Y atom), Mn's fitted energy, fcc Al and O₂'s fitted energy.", "Our list of phases has no other structure of this formula, so none was compared.", "Its gap is called direct or indirect in the zone of the magnetic cell, which is twice as large as the crystal's primitive cell and folds its bands.", "In our tests on oxides, the gap in r²SCAN with a U missed measured ones by 0.5 eV on average, and was about as often too wide as too narrow.", "r²SCAN+U can choose the wrong magnetic order, or give one to a crystal that really has none."], "caution": "Some of these results are doubtful; see the notes after them.", "values": {"formation_energy_eV_per_atom": -2.976, "energy_above_hull_meV_per_atom": 3, "band_gap_eV": 2.98, "gap_is_direct": true, "least_direct_gap_eV": 2.98, "density_g_per_cm3": 4.98, "volume_Å3_per_atom": 9.23, "magnetic_order": "antiferromagnetic", "kind_of_order_is_decided_in_this_method": true, "net_moment_μB_per_formula_unit": 0.0, "dimensions_of_bonding": 3, "is_polar": false, "nearest_neighbours_Å": {"Al–O": 1.9, "Mn–O": 1.92, "Y–O": 2.53}, "neighbours": {"Y": "12 O at 2.53 Å [YO₁₂ icosahedron]", "Mn": "8 O (4 at 1.92 and 4 at 2.69 Å) [MnO₄ square, angles 85 to 95°; 4 more O at 3.15 Å]", "Al": "6 O at 1.90 Å [AlO₆ octahedron]", "O": "2 Al at 1.90 Å, 2 Mn at 1.92 and 2.69 Å and 1 Y at 2.53 Å"}, "shortest_distances_of_other_pairs_Å": {"Y–Al": 3.11, "Mn–Al": 3.11, "Y–Mn": 3.59, "Mn–Mn": 3.59, "Al–Al": 3.59}, "lowest_mixture_of_other_formulas": [{"formula": "Al2O3", "space_group": "R-3c", "share_of_atoms": 0.417, "formation_energy_eV_per_atom": -3.397, "structure_is_from": "the Materials Project"}, {"formula": "YMn2O5", "space_group": "Pbam", "share_of_atoms": 0.24, "formation_energy_eV_per_atom": -2.673, "structure_is_from": "the Materials Project"}, {"formula": "Mn3O4", "space_group": "I4_1/amd", "share_of_atoms": 0.21, "formation_energy_eV_per_atom": -2.061}, {"formula": "Y3Al5O12", "space_group": "Ia-3d", "share_of_atoms": 0.133, "formation_energy_eV_per_atom": -3.666, "structure_is_from": "the Materials Project"}], "energy_above_that_mixture_meV_per_atom": 3}, "structure": {"cell": {"a": 7.174}, "sites": [["Y", "2a", 0, 0, 0], ["Mn", "6b", 0, 0.5, 0.5], ["Al", "8c", 0.25, 0.25, 0.25], ["O", "24g", 0, 0.181, 0.3021]], "relaxed_in": "r²SCAN+U (U = 1.7 eV on Mn)", "before_relaxation": {"source": "a calculated one from the Open Quantum Materials Database", "space_group": "Im-3", "cell": {"a": 7.182}, "sites": [["Y", "2a", 0, 0, 0], ["Mn", "6b", 0, 0.5, 0.5], ["Al", "8c", 0.25, 0.25, 0.25], ["O", "24g", 0, 0.1821, 0.3014]]}}, "notes_on_the_results": {"notes": ["Through its 12 O, Y shares faces with 8 Al, edges with 6 Mn, and corners with 12 Mn. Through its 8 O, Mn shares edges with 2 Y, 4 Mn and 8 Al, and corners with 4 Y. Through its 6 O, Al shares faces with 2 Y, edges with 6 Mn, and corners with 6 Al (Al–O–Al 142°).", "Occupations of the d shells' natural orbitals, out of 1 for each spin, with U = 1.7 eV on Mn: Mn, majority 1.00 × 3, 0.98, 0.49 and minority 0.27, 0.10, 0.09, 0.05 × 2.", "The electrons with a U may settle in several states, and this is the lowest that a search found in this cell."]}, "run_times": {"relaxation_and_ground_state": ["r²SCAN+U single point, 8 runs (spin-polarised): from 6 s (20 atoms, 4×4×4 k-mesh) to 18 s (40 atoms, 32 k-points, light settings) on 4 vCPUs (AMD EPYC), summing to 89 s.", "r²SCAN+U single point, 3 runs (spin-polarised): from 9 s (40 atoms, 32 k-points, light settings) to 13 s (20 atoms, 6×6×6 k-mesh) on 16 vCPUs (AMD EPYC), summing to 32 s.", "r²SCAN+U search for the lowest filling of the orbitals, 2 runs (spin-polarised, light settings): 10 s (40 atoms, 2×2×2 k-mesh) and 11 s (20 atoms, 3×3×3 k-mesh) on 4 vCPUs (AMD EPYC).", "r²SCAN+U relaxation, 2 runs (20 atoms, spin-polarised): 7 s (4×4×4 k-mesh, 5 steps) and 16 s (6×6×6 k-mesh, 4 steps) on 16 vCPUs (AMD EPYC).", "r²SCAN+U single point with band energies, 4 runs (40 atoms, 108 k-points, spin-polarised): from 11 s (bands at 6 k-points) to 15 s (bands at 15 k-points) on 16 vCPUs (AMD EPYC), summing to 49 s.", "Together these used 35 vCPU-minutes."]}}